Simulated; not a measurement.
{"subject": "Diffusion of P in place of Si, with one Si vacancy, along the coincidence interface of Si-terminated CoSi2(111) with β-Si3N4(0001)", "series": ["Vacancies, alone or with a guest, diffusing along the coincidence interface of Si-terminated CoSi2(111) with β-Si3N4(0001), in which the moving element changes", "Diffusion of P in place of Si, with one Si vacancy, along interfaces of CoSi2 (fluorite), in which the liner or cap changes"], "method": "Plane-wave PAW r²SCAN, at a cutoff of 510 eV, with no spin–orbit coupling, zero-point energy, tunnelling or entropy. The periodic cell has 116 sites and one defect, 7.5 Å from its images. Its size is fixed, as are the atoms at its second interface, 15.3 Å away through the CoSi2 and 12.0 Å on the other side. The perfect crystal's cell has 96 sites, and meshes that are about as dense. A learned potential proposed the defect's forms and the hops between them, some of several atoms at once, from 4.5 Å into the CoSi2, where heights are negative, to 1.0 Å beyond the interface. Any Si site of the Si3N4 in that zone counted as the wire's do. The guest wasn't tried on the other sites of the Si3N4 or inside that, where it may lie lower. An optimiser of ours then relaxed on r²SCAN's forces the forms that might be lowest, and the forms and saddles of the lowest routes, aiming at 0.03 eV/Å, on 6 k-points and with a Gaussian smearing of 0.25 eV. Those runs had no spin. It passed by those of the host's hops that the potential, corrected by the case's DFT results, put about 0.3 eV or more under their route's top. Hops in which atoms pass from site to site in a ring round the cell, or that take an antisite about half its width from the rest of the defect, were left out. Each relaxed hop was traced from end to end, in steps that move no atom by more than about 1 Å, so a short one may have no points but its ends and its top. No frequencies were calculated. Each energy is a single point on 42 k-points, with a search for lower electronic states, extrapolated from a smearing of 0.15 eV. There the program solves a few k-points and interpolates to the rest, and the search's trials take a coarser mesh. The other methods are such single points on r²SCAN's deciding structures, on 42 k-points, scaled to their own volume of CoSi2: PBEsol (480 eV, lengths × 0.9993) and RPBE (480 eV, lengths × 1.0144). Lengths, charges and moments are r²SCAN's. A route is a chain of hops that carries P on without end, at least partly along the named direction, and its migration barrier is its highest point over that defect's lowest form. A guest and its vacancy or extra atom travel together, within about half the cell's width, so routes on which they part are left out. Of the host's atoms only Si was sent from site to site, so forms and routes with antisites weren't sought, though any that turned up count. They could raise or lower the barrier. Each migration barrier counts from the lowest state in its own cell, so where the interface binds the mover it can have a higher one than the crystal and still carry more.", "known_errors": "In random cases without a gap, a second search, twice as hard and on another potential, changed the easiest direction's value by 0.03 eV on average (2% of the mean value), and by over 0.1 eV in 4 of 32, and the other direction's by 0.02 eV on average (1% of the mean value), and by over 0.1 eV in 3 of 32. In tests, mostly of metals' grain boundaries, a new search in a cell of about twice the area changed the easiest direction's value by 0.15 eV on average (8% of the mean value), and by over 0.1 eV in 7 of 12, and the other direction's by 0.13 eV on average (6% of the mean value), and by over 0.1 eV in 3 of 11. One ordered boundary or interface at 0 K isn't a real one, which is more disordered and has many routes. ", "lab_check": "This sort missed its lab check, of activation energies along wires' interfaces. Differences between liners or caps were off by 0.39 eV, or 128% of their measured size. Real liners and caps are often amorphous, and ours are crystals.", "clean_interface": {"method": "r²SCAN", "surface_cells_of_wire_and_partner": [4, 1], "angle_between_their_shortest_lattice_vectors_deg": 0.0, "wire_strain_percent": 0, "partner_principal_strains_percent": [-1.2, -1.2], "wire_thickness_A": 15.3, "partner_thickness_A": 11.9, "wire_atoms_in_a_full_layer": 12, "wire_atoms_added_at_the_interface": 0, "wires_outer_layers": [{"atoms": 12, "spacing_from_the_partners_first_layer_A": 2.38}], "pairs_across_the_interface": {"Co-N": {"shortest_A": 2.93}, "Co-Si": {"shortest_A": 2.3, "within_2.84_A": {"pairs_per_nm2": 6.1, "mean_A": 2.3}}, "Si-N": {"shortest_A": 1.77, "within_2.18_A": {"pairs_per_nm2": 8.2, "mean_A": 1.8}}, "Si-Si": {"shortest_A": 2.6, "within_2.66_A": {"pairs_per_nm2": 6.1, "mean_A": 2.6}}}, "a_layer_of_the_wire": "It has 3 planes, over which its values are means. The outermost plane is 1.64 Å from the partner's first layer.", "work_of_parting_one_layer_within_the_wire_J_m2": 3.13, "found_by": "learned potentials' searches over translations and the number of the wire's formula units, with the lowest forms relaxed in r²SCAN. The orientation and termination were chosen, and the interface was kept sharp."}, "doubts": ["Some of these results are doubtful; see the notes after them."], "in_the_perfect_crystal": [{"defect": "P in place of Si, with one Si vacancy", "searched": {"PET-MAD": {"starts": 105, "forms": 16, "paths": 53}, "r²SCAN": {"forms": 4, "paths": 4, "further_tops_looked_at": 1}}, "forms": [{"form": "A", "P": {"neighbours_A": {"Co": [2.22, 2.22, 2.23, 2.24], "Si": [2.67, 2.67, 2.67, 2.68, 2.68]}, "next_atom_beyond_those_A": 3.68, "Voronoi_volume_A3": 13.5, "from_the_nearest_Si_site_A": 0.02, "Bader_charge_e": -0.4}, "emptiest_Si_site_before_it_was_emptied": {"neighbours_A": {"Co": [2.3, 2.3, 2.3, 2.3], "Si": [2.66, 2.66, 2.66, 2.66, 2.66, 2.66]}, "next_atom_beyond_those_A": 3.76, "Voronoi_volume_A3": 13.5}, "nearest_atom_to_that_site_now_A": 2.14, "P_to_that_A": 2.68, "over_the_lowest_form_eV": {"r²SCAN": 0.0}}, {"form": "B", "P": {"neighbours_A": {"Co": [2.19, 2.2, 2.24, 2.32], "Si": [2.6, 2.63, 2.71, 2.78, 2.79]}, "next_atom_beyond_those_A": 3.7, "Voronoi_volume_A3": 14.5, "from_the_nearest_Si_site_A": 0.08, "Bader_charge_e": -0.44}, "emptiest_Si_site_before_it_was_emptied": {"neighbours_A": {"Co": [2.3, 2.3, 2.3, 2.3], "Si": [2.66, 2.66, 2.66, 2.66, 2.66, 2.66]}, "next_atom_beyond_those_A": 3.76, "Voronoi_volume_A3": 13.5}, "nearest_atom_to_that_site_now_A": 2.15, "P_to_that_A": 2.64, "host_atoms_well_off_their_sites": 1, "over_the_lowest_form_eV": {"r²SCAN": 1.07}}], "main_hops": [{"hop": 1, "between_forms": ["B", "B"], "atoms_that_move_A": [["P", 2.62]], "P_at_the_top": {"neighbours_A": {"Co": [2.19, 2.19], "Si": [2.41, 2.47]}, "next_atom_beyond_those_A": 2.72, "Voronoi_volume_A3": 15.6, "Bader_charge_e": -0.57}, "top_over_its_two_ends_eV": {"r²SCAN": [0.57, 0.57]}, "top_over_the_lowest_form_eV": {"r²SCAN": 1.64}}, {"hop": 2, "between_forms": ["A", "B"], "atoms_that_move_A": [["Co", 2.5]], "Co_at_the_top": {"neighbours_A": {"P": [2.1], "Si": [2.18, 2.18]}, "next_atom_beyond_those_A": 2.7, "Voronoi_volume_A3": 14.9, "Bader_charge_e": -0.12, "moment_muB": 1.21}, "top_over_its_two_ends_eV": {"r²SCAN": [1.98, 0.9]}, "top_over_the_lowest_form_eV": {"r²SCAN": 1.98}}, {"hop": 3, "between_forms": ["A", "one that isn't listed"], "atoms_that_move_A": [["Si", 2.73]], "Si_at_the_top": {"neighbours_A": {"Co": [2.12, 2.13]}, "next_atom_beyond_those_A": 2.61, "Voronoi_volume_A3": 15.5, "Bader_charge_e": 0.8}, "top_over_the_lowest_form_eV": {"r²SCAN": 2.0}}], "lowest_route_in_any_direction": {"hops_in_a_repeat": 10, "repeat_A": 3.76, "highest_hop": 3, "migration_barrier_eV": {"r²SCAN": 2.0, "PBEsol": 1.88, "RPBE": 1.77}}}], "at_the_interface": [{"defect": "P in place of Si, with one Si vacancy", "searched": {"PET-MAD": {"starts": 431, "forms": 139, "paths": 212}, "r²SCAN": {"forms": 20, "paths": 12}}, "forms": [{"form": "A", "P": {"height_A": -2.15, "neighbours_A": {"Co": [2.2, 2.22, 2.22, 2.26], "Si": [2.42, 2.47]}, "next_atom_beyond_those_A": 2.85, "Voronoi_volume_A3": 13.7, "from_the_nearest_Si_site_A": 0.35, "Bader_charge_e": -0.52}, "emptiest_Si_site_before_it_was_emptied": {"height_A": -1.09, "neighbours_A": {"N": [1.86], "Co": [2.24, 2.24, 2.24], "Si": [2.51, 2.51, 2.51, 2.6, 2.6, 2.6]}, "next_atom_beyond_those_A": 3.46, "Voronoi_volume_A3": 11.5}, "nearest_atom_to_that_site_now_A": 1.88, "P_to_that_A": 2.18, "over_the_lowest_form_eV": {"r²SCAN": 0.0}}, {"form": "B", "P": {"height_A": -3.82, "neighbours_A": {"Co": [2.21, 2.23, 2.26, 2.29], "Si": [2.54, 2.61, 2.68, 2.68, 2.8]}, "next_atom_beyond_those_A": 3.49, "Voronoi_volume_A3": 13.4, "from_the_nearest_Si_site_A": 0.03, "Bader_charge_e": -0.47}, "emptiest_Si_site_before_it_was_emptied": {"height_A": -2.34, "neighbours_A": {"Co": [2.26, 2.27, 2.28, 2.42], "Si": [2.45, 2.51, 2.55, 2.7, 2.73]}, "next_atom_beyond_those_A": 2.97, "Voronoi_volume_A3": 13.2}, "nearest_atom_to_that_site_now_A": 2.14, "P_to_that_A": 2.72, "over_the_lowest_form_eV": {"r²SCAN": 0.26}}, {"form": "C", "P": {"height_A": -2.29, "neighbours_A": {"Co": [2.2, 2.22, 2.24, 2.29], "Si": [2.41, 2.44, 2.56]}, "next_atom_beyond_those_A": 2.84, "Voronoi_volume_A3": 13.1, "from_the_nearest_Si_site_A": 0.11, "Bader_charge_e": -0.59}, "emptiest_Si_site_before_it_was_emptied": {"height_A": -3.83, "neighbours_A": {"Co": [2.29, 2.31, 2.31, 2.35], "Si": [2.55, 2.61, 2.67, 2.68, 2.72, 2.73]}, "next_atom_beyond_those_A": 3.51, "Voronoi_volume_A3": 13.5}, "nearest_atom_to_that_site_now_A": 2.15, "P_to_that_A": 2.78, "over_the_lowest_form_eV": {"r²SCAN": 0.58}}], "main_hops": [{"hop": 1, "between_forms": ["C", "B"], "atoms_that_move_A": [["P", 2.78]], "P_at_the_top": {"height_A": -3.25, "neighbours_A": {"Co": [2.09, 2.1, 2.36, 2.43], "Si": [2.5, 2.6]}, "next_atom_beyond_those_A": 3.08, "Voronoi_volume_A3": 14.5, "Bader_charge_e": -0.26}, "top_over_its_two_ends_eV": {"r²SCAN": [1.81, 2.13]}, "top_over_the_lowest_form_eV": {"r²SCAN": 2.38}}], "lowest_route_along_[-101]": {"hops_in_a_repeat": 19, "repeat_A": {"[-101]": 7.52, "[1-21]": 0.0}, "highest_hop": 1, "migration_barrier_eV": {"r²SCAN": 2.38, "PBEsol": 2.2, "RPBE": 2.03}}, "lowest_route_along_[1-21]": {"hops_in_a_repeat": 19, "repeat_A": {"[-101]": 3.76, "[1-21]": 6.51}, "highest_hop": 1, "migration_barrier_eV": {"r²SCAN": 2.38, "PBEsol": 2.2, "RPBE": 2.03}}}], "result": {"in the perfect crystal": {"migration_barrier_eV": {"r²SCAN": 2.0, "PBEsol": 1.88, "RPBE": 1.77}}, "along [-101]": {"migration_barrier_eV": {"r²SCAN": 2.38, "PBEsol": 2.2, "RPBE": 2.03}}, "along [1-21]": {"migration_barrier_eV": {"r²SCAN": 2.38, "PBEsol": 2.2, "RPBE": 2.03}}, "segregation_energy_eV_negative_if_bound": {"r²SCAN": -0.53, "PBEsol": -0.54, "RPBE": -0.44}, "easiest_top_over_the_lowest_state_in_the_perfect_crystal_eV": {"r²SCAN": 1.85, "PBEsol": 1.66, "RPBE": 1.59}, "easiest_direction_less_the_perfect_crystal_eV": {"r²SCAN": 0.38, "PBEsol": 0.32, "RPBE": 0.26}, "agreement": "The methods agree on the sign. In r²SCAN, PBEsol and RPBE the migration barrier is higher along the interface. They span 0.12 eV, or 32% of the largest.", "with_the_segregation_energy_counted": {"about": "That difference plus the segregation energy is the change in the activation energy of the flux that this defect carries, while it's dilute and in equilibrium with the perfect crystal. A strongly bound one soon fills its sites, and then gains less. Another defect may carry more.", "easiest_direction_less_the_perfect_crystal_eV": {"r²SCAN": -0.15, "PBEsol": -0.22, "RPBE": -0.17}, "agreement": "The methods agree on the sign. In r²SCAN, PBEsol and RPBE that flux has a lower activation energy along the interface. They span 0.07 eV, or 32% of the largest."}, "log10_rates": {"about": "The common logarithm of (kT/h) exp(−E/kT), per second, with that migration barrier as E. The prefactor is assumed, and entropies and correlation are left out, so it may be off by a few powers of ten. It's for a defect that is already there.", "at_100_C": {"easiest direction": {"r²SCAN": -19.3, "PBEsol": -16.8, "RPBE": -14.5, "spread": 4.8}, "perfect crystal": {"r²SCAN": -14.1, "PBEsol": -12.5, "RPBE": -11.0, "spread": 3.1}}, "at_400_C": {"easiest direction": {"r²SCAN": -4.7, "PBEsol": -3.3, "RPBE": -2.1, "spread": 2.6}, "perfect crystal": {"r²SCAN": -1.8, "PBEsol": -0.9, "RPBE": -0.1, "spread": 1.7}}}}, "structures": {"of": "P in place of Si, with one Si vacancy, at the interface, relaxed in r²SCAN", "cell_A": [[7.5171, 0.0, 0.0], [-3.7586, 6.51, 0.0], [3.7586, -2.17, 27.2728]], "interface_at_z_A": 13.64, "symbols": "Co Co Co Co N N N N N N N N Si Si Si Si Si Si Si Si Si Si Si Si Si Si Co Co Co Co Co Co Co Co Co Co Co Co Co Co Co Co N N N N N N N N N N N N N N N N N N N N N N N N Si Si Si Si Si Si Si Si Si Si Si Si Si Si Si Si Si Si Si Si Si Si Si Si Si Si Si Si Si Si Si Si Si Si Si Si Si Si Si Si Si Si Si Si Si Si Si Si P", "lowest_form_A": [[-0.0, 4.34, 27.21], [9.51, 0.84, 27.04], [7.25, -2.15, 27.04], [5.78, 1.31, 27.04], [-0.0, 4.34, 23.22], [6.12, 1.93, 23.26], [2.78, 4.34, 23.26], [2.37, 0.25, 23.26], [3.76, 2.17, 24.77], [8.94, -1.88, 24.66], [8.43, 2.18, 24.66], [5.17, -0.29, 24.66], [5.54, -0.91, 26.28], [3.76, 2.17, 26.64], [9.3, -1.26, 26.28], [7.71, 2.17, 26.28], [0.17, 2.18, 0.62], [-1.96, 5.28, 0.62], [3.76, 2.17, 0.52], [1.78, 5.57, 0.62], [7.67, 2.65, 23.22], [5.14, -1.19, 23.22], [9.73, -1.46, 23.22], [3.59, 3.98, 24.78], [2.27, 1.12, 24.78], [5.4, 1.41, 24.78], [-1.94, 5.37, 2.88], [0.01, 2.17, 2.87], [1.81, 5.45, 2.9], [3.72, 2.16, 2.88], [-0.1, 4.3, 5.99], [1.8, 1.05, 5.94], [3.7, 4.32, 5.99], [5.58, 1.08, 5.98], [1.78, 3.26, 8.98], [3.62, -0.06, 8.97], [5.53, 3.16, 9.28], [7.42, -0.02, 9.12], [4.0, 2.27, 11.78], [5.59, -0.82, 12.1], [0.33, 2.13, 12.17], [5.53, 5.22, 12.11], [0.04, 4.37, 14.43], [6.14, 1.93, 14.53], [2.85, 4.34, 14.5], [2.43, 0.33, 14.48], [3.8, 2.2, 15.95], [5.19, 4.63, 15.89], [1.0, 2.2, 15.91], [5.18, -0.23, 15.9], [0.03, 4.36, 17.39], [6.17, 1.94, 17.41], [2.81, 4.38, 17.39], [2.39, 0.25, 17.39], [3.78, 2.18, 18.87], [5.15, 4.59, 18.84], [1.01, 2.16, 18.85], [5.18, -0.21, 18.84], [0.01, 4.35, 20.31], [6.16, 1.94, 20.33], [2.78, 4.36, 20.32], [2.38, 0.23, 20.33], [3.76, 2.17, 21.81], [5.14, 4.59, 21.77], [0.98, 2.16, 21.78], [5.17, -0.23, 21.78], [3.68, 0.0, 2.11], [1.89, 3.28, 2.11], [7.47, -0.01, 2.2], [5.61, 3.19, 2.11], [1.86, 1.05, 3.66], [-0.05, 4.32, 3.67], [5.61, 1.1, 3.68], [3.69, 4.33, 3.68], [1.81, 5.4, 5.21], [3.7, 2.15, 5.19], [-1.95, 5.4, 5.18], [-0.06, 2.15, 5.18], [3.69, -0.02, 6.7], [1.81, 3.23, 6.7], [7.44, -0.03, 6.76], [5.55, 3.22, 6.82], [3.69, 4.32, 8.28], [5.55, 1.03, 8.28], [-0.13, 4.28, 8.28], [1.75, 1.06, 8.22], [1.75, 5.4, 9.78], [3.56, 2.09, 9.62], [-1.97, 5.42, 9.79], [0.01, 2.14, 9.84], [7.58, 0.03, 11.47], [1.98, 3.36, 11.3], [3.63, -0.04, 11.26], [3.59, 4.31, 12.92], [5.77, 1.26, 12.96], [2.14, 1.03, 12.89], [0.2, 2.64, 14.4], [5.22, -1.15, 14.39], [5.98, 5.12, 14.38], [3.64, 3.89, 15.94], [2.41, 1.21, 15.94], [5.34, 1.47, 15.96], [0.22, 2.65, 17.38], [5.16, -1.14, 17.37], [5.98, 5.05, 17.37], [3.58, 3.89, 18.86], [2.41, 1.16, 18.86], [5.35, 1.5, 18.86], [7.73, 2.64, 20.31], [5.14, -1.14, 20.3], [9.71, -1.48, 20.3], [3.57, 3.88, 21.79], [2.38, 1.16, 21.79], [5.33, 1.48, 21.79], [6.01, 3.17, 11.49]], "top_of_the_easiest_route_A": [[-0.0, 4.34, 27.21], [9.51, 0.84, 27.04], [7.25, -2.15, 27.04], [5.78, 1.31, 27.04], [-0.0, 4.34, 23.22], [6.12, 1.93, 23.26], [2.78, 4.34, 23.26], [2.37, 0.25, 23.26], [3.76, 2.17, 24.77], [8.94, -1.88, 24.66], [8.43, 2.18, 24.66], [5.17, -0.29, 24.66], [5.54, -0.91, 26.28], [3.76, 2.17, 26.64], [9.3, -1.26, 26.28], [7.71, 2.17, 26.28], [0.17, 2.18, 0.62], [-1.96, 5.28, 0.62], [3.76, 2.17, 0.52], [1.78, 5.57, 0.62], [7.67, 2.65, 23.22], [5.14, -1.19, 23.22], [9.73, -1.46, 23.22], [3.59, 3.98, 24.78], [2.27, 1.12, 24.78], [5.4, 1.41, 24.78], [-1.85, 5.32, 2.88], [0.09, 2.12, 2.87], [1.89, 5.41, 2.87], [3.81, 2.1, 2.9], [0.11, 4.22, 5.95], [1.94, 0.98, 6.0], [3.84, 4.22, 5.94], [5.77, 0.93, 6.03], [2.07, 3.17, 9.14], [3.85, -0.16, 8.98], [5.88, 2.94, 8.85], [7.86, -0.41, 9.37], [3.87, 2.57, 11.67], [5.41, -0.76, 12.18], [0.25, 2.2, 12.18], [5.33, 5.28, 12.11], [-0.11, 4.41, 14.38], [5.98, 1.96, 14.5], [2.71, 4.41, 14.57], [2.33, 0.38, 14.46], [3.68, 2.25, 15.96], [5.07, 4.68, 15.9], [0.88, 2.22, 15.89], [5.06, -0.18, 15.93], [-0.06, 4.39, 17.36], [6.08, 1.98, 17.4], [2.72, 4.42, 17.42], [2.3, 0.28, 17.38], [3.71, 2.21, 18.88], [5.09, 4.62, 18.84], [0.94, 2.19, 18.83], [5.1, -0.18, 18.86], [-0.03, 4.36, 20.3], [6.12, 1.96, 20.33], [2.74, 4.38, 20.34], [2.33, 0.25, 20.32], [3.74, 2.18, 21.81], [5.12, 4.6, 21.77], [0.96, 2.16, 21.77], [5.14, -0.21, 21.78], [3.74, -0.03, 2.11], [1.97, 3.23, 2.11], [7.56, -0.06, 2.2], [5.68, 3.15, 2.11], [1.94, 1.0, 3.68], [0.06, 4.28, 3.65], [5.71, 1.04, 3.69], [3.78, 4.28, 3.65], [1.97, 5.32, 5.17], [3.85, 2.03, 5.21], [-1.79, 5.33, 5.18], [0.09, 2.06, 5.17], [3.83, -0.12, 6.71], [1.97, 3.14, 6.77], [7.66, -0.17, 6.82], [5.74, 3.14, 6.62], [3.92, 4.14, 8.18], [5.85, 0.78, 8.31], [0.18, 4.18, 8.27], [1.97, 0.95, 8.3], [1.92, 5.37, 9.87], [3.93, 1.96, 9.52], [0.18, 2.0, 9.85], [7.35, 0.14, 11.59], [1.84, 3.49, 11.41], [3.61, 0.17, 11.27], [3.42, 4.47, 12.98], [5.59, 1.48, 12.82], [-0.17, 4.38, 12.47], [1.98, 1.04, 12.85], [0.06, 2.6, 14.39], [5.12, -1.05, 14.41], [5.79, 5.19, 14.39], [3.52, 3.94, 15.98], [2.3, 1.26, 15.93], [5.22, 1.52, 15.96], [0.12, 2.68, 17.38], [5.07, -1.1, 17.39], [5.89, 5.09, 17.37], [3.52, 3.92, 18.87], [2.34, 1.19, 18.86], [5.29, 1.53, 18.87], [7.69, 2.66, 20.31], [5.1, -1.12, 20.31], [9.67, -1.46, 20.3], [3.56, 3.88, 21.79], [2.36, 1.17, 21.79], [5.31, 1.5, 21.8], [5.09, 4.13, 10.38]]}, "notes_on_the_results": {"doubts": ["For P in place of Si, with one Si vacancy, at the interface: its route along [-101] passes a form with an atom on another element's site, and such routes weren't sought systematically.", "For P in place of Si, with one Si vacancy, at the interface: its route along [1-21] passes a form with an atom on another element's site, and such routes weren't sought systematically.", "This cell is only 7.5 Å wide, so its energies depend on the coverage. "]}, "run_times": ["search for forms and paths on the learned potential PET-MAD (115 atoms): 5,418 s on 16 vCPUs (AMD EPYC 9755).", "force constants on the learned potential PET-MAD, from which DFT's optimiser starts, 8 runs (115 atoms): 58 to 301 s each on 8 vCPUs (AMD EPYC 9755).", "r²SCAN relaxations of forms, paths and saddles in the DFT code, 8 runs (115 atoms): 16 to 126 s each on one H100.", "search for forms and paths on the learned potential PET-MAD, 14 runs (95 to 115 atoms): 2 to 1,406 s each on 8 vCPUs (AMD EPYC, AMD EPYC 9755, Intel Xeon).", "r²SCAN single point, with a search for lower electronic states, in the DFT code, 10 runs (95 to 116 atoms): 340 to 1,968 s each on 8 vCPUs (AMD EPYC, AMD EPYC 9755, Intel Xeon).", "PBEsol stresses of the perfect crystal, for its lattice, in the DFT code (3 atoms): 6 s on 16 vCPUs (AMD EPYC).", "PBEsol single point, with a search for lower electronic states, in the DFT code, 7 runs (95 to 116 atoms): 219 to 605 s each on 8 vCPUs (AMD EPYC, AMD EPYC 9755).", "RPBE stresses of the perfect crystal, for its lattice, in the DFT code (3 atoms): 6 s on 16 vCPUs (AMD EPYC).", "RPBE single point, with a search for lower electronic states, in the DFT code, 7 runs (95 to 116 atoms): 174 to 653 s each on 8 vCPUs (AMD EPYC, AMD EPYC 9755).", "r²SCAN relaxations of forms, paths and saddles in the DFT code, 6 runs (95 atoms): 347 to 1,019 s each on 8 vCPUs (AMD EPYC 9755, Intel Xeon).", "r²SCAN single point, with a search for lower electronic states, in the DFT code, in which at least one calculation stopped for want of memory (95 atoms): 810 s on 8 vCPUs (Intel Xeon).", "r²SCAN single point, with a search for lower electronic states, in the DFT code (95 atoms): 56 s on one H100."]}